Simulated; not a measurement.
{"formula": "Sn4OSe3", "space_group": "Pmn2_1", "property": "electric field gradients and quadrupole couplings", "method": {"name": "r²SCAN+rVV10", "program": "dft", "known_error": "In our tests on 74 crystals, 83 quadrupole couplings of various elements lay typically 10% from the measured ones, and within 25% four times in five, though small ones can be far off."}, "notes": ["The gradients are for atoms at rest. Vzz is the tensor's principal value of largest size. A coupling is the size of eQVzz/h, for the isotope's tabulated quadrupole moment Q (Stone, IAEA, INDC(NDS)-0833, 2021). A site's number counts its element's sites in the structure's order.", "Spin–orbit coupling is left out, which can move the gradients at and beside Sn. In our tests it moved some heavy elements' by next to nothing, and Bi's in Bi₂Se₃ by over half."], "caution": "Some of these results are doubtful; see the notes after them.", "structure": {"cell": {"a": 10.146, "b": 7.063, "c": 6.082}, "sites": [["Sn", "2a", 0, 0.1017, 0], ["Sn", "2a", 0, 0.7349, 0.4589], ["Sn", "4b", 0.1815, 0.7116, 0.9582], ["O", "2a", 0, 0.6506, 0.7902], ["Se", "2a", 0, 0.105, 0.5574], ["Se", "4b", 0.2151, 0.3353, 0.0432]], "relaxed_in": "r²SCAN+rVV10", "starting_structure": "a calculated one from the Alexandria database"}, "values": {"sites": {"Sn1": {"Vzz_1e21_V_per_m2": -11.4, "asymmetry": 0.29}, "Sn2": {"Vzz_1e21_V_per_m2": -19.9, "asymmetry": 0.68}, "Sn3": {"Vzz_1e21_V_per_m2": -14.5, "asymmetry": 0.2}, "O": {"Vzz_1e21_V_per_m2": -7.52, "asymmetry": 0.14, "Vzz_axis": "at 82° to its shortest bond (to Sn)", "isotope": "17O", "quadrupole_coupling_size_MHz": 4.65, "highest_NQR_line_MHz": 1.39}, "Se1": {"Vzz_1e21_V_per_m2": -16.6, "asymmetry": 0.8}, "Se2": {"Vzz_1e21_V_per_m2": -11.2, "asymmetry": 0.48}}}, "ground_state": {"method": "r²SCAN+rVV10", "program": "dft", "energy_above_hull_meV_per_atom": 124, "magnetic_order": "none"}, "notes_on_the_results": {"notes": ["Among the atoms of O, Vzz lies along 2 different directions.", "By Löwdin's projections, O's p orbital along the axis of Vzz holds 1.83 electrons, and the two across it 1.60 each on average. These counts move charge from anions to cations, so they compare only between sites with like neighbours, and to about 0.03 electron. In our tests such counts followed large changes of a gradient, but not always those of about 10%.", "Where the asymmetry is near 1, Vzz's sign and axis say little.", "The remaining notes are on the crystal's structure and ground state.", "At its size, the gap in r²SCAN+rVV10 is typically 20 to 40% too narrow, by our tests, and can be under half the real one."]}, "run_times": {"this_property": ["r²SCAN+rVV10 single point with electric field gradients (16 atoms, 90 k-points): 18 s on 16 vCPUs (AMD EPYC).", "r²SCAN+rVV10 single point (16 atoms, 90 k-points): 23 s on 16 vCPUs (AMD EPYC).", "Together these used 11 vCPU-minutes."]}}